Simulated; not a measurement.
{"formula": "CsBi2Br7", "space_group": "P-1", "property": "surface energy and band edges", "of": {"face": "(0 1 0)", "termination": "Br, with Br at 0.98 Å and Cs at 1.14 Å beneath it as cut"}, "method": {"name": "r²SCAN+rVV10 on a slab, with HSE06 for the band edges that are marked so", "program": "dft", "known_error": "In our tests on ten faces, ionisation energies were on average 0.4 eV off in HSE06 and 0.8 in r²SCAN, and up to 1.1 and 1.7 too low (MgO), and seven faces' affinities 0.3 and 0.4 eV off on average, and up to 0.9 and 1.2; the surface energy is untested."}, "notes": ["The cut breaks 10.1 Cs–Br (3.74 to 4.13 Å) bonds per nm², for the two new faces together.", "The slab is bare and stoichiometric. A learned potential (PET-OMat) chose its cut and starting positions, from which r²SCAN+rVV10 relaxed it, with its middle held. A reconstruction may have been missed.", "The remaining notes are on the crystal's structure and ground state.", "Without spin–orbit coupling, the gap in r²SCAN+rVV10 of a compound of Pb, Bi or Po can be far wider than the real one, as it is in PbTe and Bi₂Te₃.", "With spin–orbit coupling a gap in r²SCAN+rVV10 is usually too narrow, so it needn't be nearer the real one than the gap without."], "structure": {"cell": {"a": 7.518, "b": 9.559, "c": 10.575, "alpha": 76.04, "beta": 83.9, "gamma": 76.41}, "sites": [["Cs", "2i", 0.1105, 0.1377, 0.1863], ["Bi", "2i", 0.1928, 0.2946, 0.5593], ["Bi", "2i", 0.3723, 0.6404, 0.1254], ["Br", "2i", -0.0054, 0.7655, 0.1735], ["Br", "2i", 0.1309, 0.6245, 0.5717], ["Br", "2i", 0.2299, 0.0118, 0.5526], ["Br", "2i", 0.2514, 0.4861, 0.9504], ["Br", "2i", 0.3666, 0.8794, 0.9295], ["Br", "2i", 0.3981, 0.3423, 0.3247], ["Br", "2i", 0.461, 0.7919, 0.2992]], "relaxed_in": "r²SCAN+rVV10", "starting_structure": "a calculated one from the Materials Project", "slab": {"atoms": 60, "thickness_A": 27.2, "surface_cell": {"a": 7.52, "b": 10.58, "gamma": 96.1}}}, "values": {"surface_energy_J_per_m2": 0.15, "ionisation_energy_eV": 6.87, "electron_affinity_eV": 3.68, "ionisation_energy_hse06_eV": 7.23, "electron_affinity_hse06_eV": 3.56, "gap_at_face_eV": 3.19, "tensile_surface_stress_averaged_over_directions_N_per_m": 0.1, "outer_atoms_move_out_from_slab_middle_A": {"Br": -0.03}}, "ground_state": {"method": "r²SCAN+rVV10", "program": "dft", "energy_above_hull_meV_per_atom": 0, "magnetic_order": "none"}, "notes_on_the_results": {"notes": ["The values leave out spin–orbit coupling, which takes the crystal's gap from 3.19 to 2.38 eV, and can move both band edges."]}, "run_times": {"this_property": ["The learned potential PET-OMat, first guess at the structure, which DFT may not use (20 atoms): 8 s on 4 vCPUs (AMD EPYC).", "The learned potential PET-OMat, screening and relaxations of candidate slabs, 3 runs (at most 128 atoms): from 76 s (1 face) to 10 min (17 faces) on 16 vCPUs (AMD EPYC), summing to 13 min.", "r²SCAN+rVV10 relaxation in a fixed cell, 8 runs (6 k-points, cell with vacuum): from 33 s (60 atoms, 2 steps) to 58 s (60 atoms, 5 steps) on 16 vCPUs (AMD EPYC), summing to 6.2 min.", "r²SCAN+rVV10 single point, 15 runs: from 7 s (20 atoms, 18 k-points) to 46 s (60 atoms, 9 k-points, cell with vacuum) on 16 vCPUs (AMD EPYC), summing to 5.7 min.", "r²SCAN+rVV10 single point with band energies, 5 runs: from 8 s (20 atoms, 12 k-points, bands at 1 k-point) to 88 s (60 atoms, 6 k-points, bands at 17 k-points, cell with vacuum) on 16 vCPUs (AMD EPYC), summing to 5.5 min.", "r²SCAN+rVV10 single point with band energies (20 atoms, 8 k-points, bands at 1 k-point): 13 s on 4 vCPUs (AMD EPYC).", "HSE06 single point with band energies (20 atoms, 8 k-points, bands at 4 k-points): 25 s on 32 vCPUs (AMD EPYC).", "HSE06 single point, 4 runs (40 atoms, cell with vacuum): from 47 s (2 k-points) to 1.7 min (4 k-points) on 16 vCPUs (AMD EPYC), summing to 5.5 min.", "Together these used 9.8 vCPU-hours.", "These runs were for 4 cuts of its faces together."]}}